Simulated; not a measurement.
{"formula": "CaTiTeO6", "space_group": "P-31c", "property": "spin–orbit splittings at the band edges", "method": {"name": "r²SCAN with spin–orbit coupling", "program": "dft", "known_error": "In our tests on 11 semiconductors with no atom heavier than tellurium, r²SCAN's split-off energies were typically 5% under the measured ones (in Carrier and Wei, arXiv:cond-mat/0403409), while its gaps are usually too narrow, and its spin splittings have had only one test against measurement (Sakano et al., arXiv:1205.3005)."}, "notes": ["The bands, and so the gap, were made self-consistent with spin–orbit coupling, with no atom moved.", "The crystal has an inversion, which with time reversal keeps every level twofold, so no band's spins are split.", "Coordinates of k are in the reciprocal axes of the conventional cell.", "The remaining notes are on the crystal's structure and ground state.", "In a wide-gap oxide of Ti, V, Nb, Ta, Mo or W, the gap in r²SCAN is typically 0 to 15% below the measured edge of absorption, by our tests."], "values": {"r²SCAN_gap_without_the_coupling_eV": 3.18, "r²SCAN_gap_with_the_coupling_eV": 3.18, "valence_top_at": "near k = (0.42, 0, 0)", "conduction_bottom_at": "Γ", "valence_spin_splitting_meV": 0, "valence_spin_splitting_coefficient_α_eV_Å": 0, "conduction_spin_splitting_meV": 0, "conduction_spin_splitting_coefficient_α_eV_Å": 0}, "structure": {"cell": {"a": 5.161, "c": 10.01}, "sites": [["Ca", "2b", 0, 0, 0], ["Ti", "2c", "1/3", "2/3", 0.25], ["Te", "2d", "2/3", "1/3", 0.25], ["O", "12i", 0.0062, 0.3759, 0.6434]], "relaxed_in": "r²SCAN", "starting_structure": "a calculated one from the Alexandria database"}, "ground_state": {"method": "r²SCAN", "program": "dft", "energy_above_hull_meV_per_atom": 0, "magnetic_order": "none"}, "notes_on_the_results": {"notes": ["Without the coupling, neither edge is a threefold level that lies clear of the other bands, so no split-off energy is given."]}, "run_times": {"this_property": ["r²SCAN+SOC single point with band energies (18 atoms, 48 k-points, with a search for the band edges over many further k-points): 17 s on 16 vCPUs (AMD EPYC)."]}}